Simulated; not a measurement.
{"formula": "MgNi2O3", "space_group": "P-3m1", "property": "relaxed structure and formation energy", "method": {"name": "r²SCAN+U (U = 2.4 eV on Ni)", "program": "dft", "known_error": "On oxides and halides with a U in our tests, it missed measured formation enthalpies by 0.03 eV per atom and volumes by 1% on average. Its competing phases and elements may have used one too. Put on one zero, their energies agreed within 0.13 meV per atom in nine of ten, but about one magnetic run in fifty ended in another state."}, "notes": ["A learned potential took the relaxation's first steps, and DFT finished it. No distortion of lower symmetry was looked for, except any that an order of spins or orbitals brings, so the crystal may be unstable against one.", "The hull is built from a list of measured and predicted phases of these elements, in the same method. Most of those were relaxed by a learned potential and then loosely by DFT, which in a few left the potential's cell as it was.", "The energies of the metals with a U, and of O₂, F₂ and Cl₂, each have a shift that is fitted to measured formation enthalpies.", "A label such as O1 counts that element's sites, in the structure's order.", "The formation energy is relative to hcp Mg, Ni's fitted energy and O₂'s fitted energy.", "In our tests on oxides of divalent Mn or Ni, the gap in r²SCAN with a U was mostly too narrow, by up to 1.8 eV.", "r²SCAN+U can choose the wrong magnetic order, or give one to a crystal that really has none."], "structure": {"cell": {"a": 2.971, "c": 7.21}, "sites": [["Mg", "1a", 0, 0, 0], ["Ni", "2d", "1/3", "2/3", 0.3329], ["O", "1b", 0, 0, 0.5], ["O", "2d", "1/3", "2/3", 0.8353]], "relaxed_in": "r²SCAN+U (U = 2.4 eV on Ni)", "before_relaxation": {"source": "a calculated one from the Open Quantum Materials Database", "space_group": "P-3m1", "cell": {"a": 2.951, "c": 7.199}, "sites": [["Mg", "1a", 0, 0, 0], ["Ni", "2d", "1/3", "2/3", 0.3334], ["O", "1b", 0, 0, 0.5], ["O", "2d", "1/3", "2/3", 0.8341]]}}, "values": {"formation_energy_eV_per_atom": -1.84, "energy_above_hull_meV_per_atom": 11, "band_gap_eV": 3.85, "gap_is_direct": false, "least_direct_gap_eV": 4.01, "density_g_per_cm3": 5.71, "volume_Å3_per_atom": 9.19, "magnetic_order": "antiferromagnetic", "kind_of_order_is_decided_in_this_method": true, "net_moment_μB_per_formula_unit": 0.0, "dimensions_of_bonding": 3, "is_polar": false, "nearest_neighbours_Å": {"Mg–O": 2.09, "Ni–O": 2.1}, "neighbours": {"Mg": "6 O at 2.09 Å [MgO₆ octahedron]", "Ni": "6 O at 2.10 Å [NiO₆ octahedron]", "O1": "6 Ni at 2.10 Å", "O2": "3 Mg at 2.09 Å and 3 Ni at 2.10 Å"}, "shortest_distances_of_other_pairs_Å": {"Mg–Ni": 2.95, "Ni–Ni": 2.96, "Mg–Mg": 2.97}, "lowest_mixture_of_other_formulas": [{"formula": "MgNi3O4", "space_group": "Pm-3m", "share_of_atoms": 0.833, "formation_energy_eV_per_atom": -1.7, "structure_is_from": "our own calculations"}, {"formula": "Mg3NiO4", "space_group": "Pm-3m", "share_of_atoms": 0.167, "formation_energy_eV_per_atom": -2.607, "structure_is_from": "the Materials Project"}], "energy_above_that_mixture_meV_per_atom": 11}, "notes_on_the_results": {"notes": ["Through its 6 O, Mg shares edges with 6 Mg and 6 Ni, and corners with 6 Ni. Through its 6 O, Ni shares edges with 3 Mg and 9 Ni, and corners with 3 Mg and 3 Ni (Ni–O–Ni 180°).", "Another structure of this formula, one from OQMD in space group Immm, lies 8 meV per atom below the crystal. That structure has a formation energy of −1.848 eV per atom and 9.2 Å³ per atom, and is listed with 6 atoms in its primitive cell. On its own mesh of k-points, that structure's gap is 3.8 eV in r²SCAN+U (a full calculation may find another magnetic order, and a gap that differs by about 1 eV).", "Occupations of the d shells' natural orbitals, out of 1 for each spin, with U = 2.4 eV on Ni: Ni, majority 1.00 × 5 and minority 1.00 × 3, 0.15 × 2.", "The band gap is indirect, from A to a point near k = (0.19, 0, 0.4). The least direct gap lies at a point near k = (0.16, 0, 0.49). Here k is in the reciprocal axes of the conventional cell."]}, "run_times": {"relaxation_and_ground_state": ["The learned potential PET-OMat, first guess at the structure, which DFT may not use (6 atoms): 11 s on 4 vCPUs (AMD EPYC).", "r²SCAN+U single point, 13 runs: from 5 s (6 atoms, 243 k-points, light settings) to 13 s (6 atoms, 735 k-points, spin-polarised) on 4 vCPUs (AMD EPYC), summing to 1.9 min.", "r²SCAN+U single point (24 atoms, 64 k-points, spin-polarised, light settings): 7 s on 16 vCPUs (AMD EPYC).", "r²SCAN+U relaxation, 2 runs (6 atoms, 243 k-points, spin-polarised, 6 steps): 13 s each on 4 vCPUs (AMD EPYC).", "r²SCAN+U single point with band energies, 2 runs (6 atoms, 735 k-points, spin-polarised): 12 s (bands at 32 k-points) and 27 s (bands at 140 k-points) on 4 vCPUs (AMD EPYC).", "Together these used 15 vCPU-minutes."]}}